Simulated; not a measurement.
{"formula": "CsLiMoBr6", "space_group": "C2", "property": "magnetocrystalline anisotropy and orbital moments", "method": {"name": "r²SCAN with spin–orbit coupling, in the projected form, by second variation, and then self-consistently", "program": "dft", "known_error": "Our tests hardly cover such a crystal, and so don't give its error. r²SCAN has no unique form for spins that can tilt. On 60 random magnets with small cells, in the DFT code but with older PAW data and coarser k-meshes, the spin–orbit part in its multicollinear form, which we trust less, differed from the projected form's by a median of 21%, and had the other sign for 6."}, "notes": ["These values belong to the calculated collinear order, which may well not be the real one, and another order would have others.", "With 4d and 5d ions we have set three insulators against measurements, whose sizes are uncertain by a factor of two or three. For SrRu₂O₆ and NaOsO₃ r²SCAN gave the measured easy axis, but a smaller size, by up to about five times, or fifteen with canting left out. For (NH₄)₂ReF₆, with rubidium standing in for its ammonium, it gave about twice the size that a powder's susceptibility suggests, and the other sign.", "An element's sites are numbered as they come in the structure.", "The remaining notes are on the crystal's structure and ground state.", "r²SCAN+U+rVV10 can choose the wrong magnetic order, or give one to a crystal that really has none.", "With a U, an order of the d orbitals can distort a crystal far more than it really does."], "caution": "Some of these results are doubtful; see the notes after them.", "structure": {"cell": {"a": 6.815, "b": 11.609, "c": 8.117, "beta": 91.17}, "sites": [["Cs", "2a", 0, 0, 0], ["Li", "2b", 0, 0.6744, 0.5], ["Mo", "2b", 0, 0.3313, 0.5], ["Br", "4c", 0.1402, 0.4952, 0.6792], ["Br", "4c", 0.1753, 0.1871, 0.6828], ["Br", "4c", 0.1965, 0.8232, 0.687]], "relaxed_in": "r²SCAN+U+rVV10 (U = 2.7 eV on Mo)", "starting_structure": "a calculated one from the Alexandria database"}, "values": {"anisotropy_constant_MJ_per_m3": 0.13, "anisotropy_energy_meV_per_magnetic_atom": 0.26, "easy_axis": "[0.46 0 1]", "hard_axis": "[1 0 −0.31]", "direction_is_clear_of_the_known_error": null, "spin_magnetisation_T": 0.07, "orbital_moments_μB": {"spins along [0.46 0 1]": {"Mo": -0.124, "Br2": 0.012}, "spins along b": {"Mo": -0.107, "Br2": 0.006}}}, "ground_state": {"method": "r²SCAN+U+rVV10", "program": "dft", "energy_above_hull_meV_per_atom": 94, "magnetic_order": "ferromagnetic", "kind_of_order_is_decided_in_this_method": false}, "notes_on_the_results": {"notes": ["These values may be far off, even in sign, since it is an insulator whose Mo has 2 of one spin's d orbitals, and none of the other's, over 80% full.", "Spin–orbit coupling is added to the collinear state by second variation, and then self-consistently. In r²SCAN the spin moments within atomic spheres are Mo 1.50 μB. This calculation leaves out the U, so its moments and gap differ from the ground state's. Without spin–orbit coupling, and on a rough k-mesh, the gap is about 0.3 eV. With the coupling, the narrowest in the self-consistent runs is 0.27 eV.", "The easiest direction comes out as [0.46 0 1]. Spins along b cost 0.26 meV per magnetic atom more, and along [1 0 −0.31], the hardest, 5.15. The barrier between the first two is K = 0.128 MJ/m³, to within about 0.009 from the k-points and their smearing. In our tests on insulators semilocal functionals have missed by as much as this K, so which direction is easiest is in some doubt.", "In meV per magnetic atom, the energy along b less that along [0.46 0 1] is made of +0.236 from spin–orbit coupling in second variation, +0.023 from making it self-consistent and −0.001 from the dipolar fields between the atoms (without a sample's shape). Half the change in each element's spin–orbit energy is Cs +0.016, Li +0.000, Mo +0.311, Br −0.067. That splits what two elements cause together equally between them, and would add up to the first part if second order were exact.", "Orbital moments are means over a site's atoms, projected on orthogonalised (Löwdin) atomic orbitals, in second variation, and positive where parallel to the atom's spin.", "The anisotropy field 2|K|/M would be 4.4 T and the hardness 5.53, but no field, magnetic hardness or energy product is given as a value where μ₀M is under 0.2 T.", "The dipolar part is summed over the spin density of the run without spin–orbit coupling. It leaves out each atom's field on itself, taking an atom to be all the points that lie nearest to it.", "In its projected form, r²SCAN sees the spin density only along the direction that is being tested, so a tilt of the spins away from that direction has no exchange field.", "The finest k-mesh has 384 points, with a smearing of 0.05 eV. The directions are compared by their free energies at that smearing. The PAW data and the cutoff, of 495 eV, are the defaults of the DFT code.", "The anisotropy is for 0 K, and includes the dipolar energy. We haven't tested the orbital moments against measurements. The anisotropy belongs to the distorted crystal, and can be quite different in space group P312, with which the relaxation began.", "The remaining notes are on the crystal's structure and ground state.", "The crystal's relaxation began in space group P312 with 9 atoms in the primitive cell, and didn't keep that symmetry.", "The magnetic order is undecided, since the lowest states are too close to rank with confidence.", "The gap depends on the order: in r²SCAN+U+rVV10 and on the same k-points, another state, with opposed spins and no net moment, has a gap that is 0.08 eV wider.", "The gap in r²SCAN+U+rVV10 may be too narrow, but a U on Mo or W can also open a gap in a crystal that is really a metal."]}, "run_times": {"this_property": ["r²SCAN single point (9 atoms, 48 k-points, spin-polarised): 10 s on 16 vCPUs (Intel Xeon).", "NumPy and SciPy, dipolar sum over the spin density: 4 s on 16 vCPUs (Intel Xeon).", "r²SCAN single point with force-theorem magnetic anisotropy, continued from the converged state (9 atoms, 48 k-points, 384-point k-mesh for the non-self-consistent bands, spin-polarised): 42 s on 16 vCPUs (Intel Xeon).", "r²SCAN+SOC single point, 4 runs (9 atoms, 384 k-points, non-collinear): 1.7 to 2.0 min each on 16 vCPUs (Intel Xeon), summing to 7.2 min.", "Together these used 2.2 vCPU-hours."]}}